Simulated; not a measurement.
{"formula": "NiPt2O2(AsO4)", "space_group": "C2/c", "property": "magnetic moments under pressure", "method": {"name": "r²SCAN+U (U = 2.4 eV on Ni), from cells of slightly less and more volume with the shape and atoms relaxed, at 0 K", "program": "dft", "known_error": "In our tests of r²SCAN on three strongly magnetic metals, the net moment's fall with pressure was within 12% of the measured one in two of them, but three times too small in YFe₂, and in 29 crystals whose d ln m/d ln V was 1 or more, another meta-GGA found no magnetic order in half, and typically differed by a factor of two in the rest."}, "notes": ["The values leave out spin–orbit coupling.", "The remaining notes are on the crystal's structure and ground state.", "r²SCAN+U can choose the wrong magnetic order, or give one to a crystal that really has none."], "caution": "The crystal's structure or ground state is in some doubt; see the notes after the results.", "values": {"log_moment_slope_with_log_volume": 0.69, "hydrostatic_bulk_modulus_GPa": 164}, "structure": {"cell": {"a": 12.531, "b": 7.047, "c": 5.393, "beta": 106.29}, "sites": [["Ni", "4e", 0, 0.1059, 0.25], ["Pt", "8f", 0.2468, 0.3236, 0.2186], ["As", "4e", 0, 0.688, 0.25], ["O", "8f", 0.0845, 0.129, 0.6514], ["O", "8f", 0.0865, 0.2867, 0.1082], ["O", "8f", 0.2227, 0.4185, 0.5769]], "relaxed_in": "r²SCAN+U (U = 2.4 eV on Ni)", "starting_structure": "a calculated one from the Alexandria database"}, "ground_state": {"method": "r²SCAN+U", "program": "dft", "energy_above_hull_meV_per_atom": 143, "magnetic_order": "antiferromagnetic"}, "notes_on_the_results": {"notes": ["With 2% less and more volume (steps of 0.02 in ln V), and the shape and atoms relaxed, in the same magnetic order, the pressure changes by +3.43 and −3.15 GPa, which is a bulk modulus of 164 GPa. Each 1% of volume changes a by 0.37%, b by 0.33% and c by 0.34%, and the angles too.", "The integral of the spin density's size, which is 0.24 μB per atom, changes by −1.31% when squeezed and by +1.45% when stretched, so d ln m/d ln V is 0.69.", "The remaining notes are on the crystal's structure and ground state.", "The crystal comes out as a metal with its U, which suits insulators: a U favours moments, and an order of charges or orbitals that would open a gap can be missed."]}, "run_times": {"this_property": ["r²SCAN+U relaxation in a fixed cell, 7 runs (20 atoms, 392 k-points, spin-polarised): from 2.0 min (3 steps) to 3.6 min (5 steps) on 16 vCPUs, summing to 20 min."]}}